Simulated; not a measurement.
{"formula": "SrMnF6", "space_group": "Fm-3m", "property": "magnetic ground state among collinear orders", "method": {"name": "r²SCAN+U (U = 1.7 eV on Mn)", "program": "dft", "known_error": "On oxides and halides with a U in our tests, it told rightly whether a magnet has a net moment or is an antiferromagnet in 158 of 184, missed measured ordered moments by 0.3 μB on average, and gave an order to 10 of 11 that really have none. Its competing phases and elements may have used any of our builds. Put on one zero, their energies agreed within 0.13 meV per atom in nine of ten, but about one magnetic run in fifty ended in another state."}, "notes": ["The moments are spins alone, and a site's is that within a sphere whose radius is about 0.4 of its atom's shortest bond.", "In our tests on five chlorides and bromides, the gap in r²SCAN with a U was up to 1.5 eV too narrow. We have tested no fluoride, whose gap may be several eV too narrow."], "caution": "Some of these results are doubtful; see the notes after them.", "values": {"magnetic_order": "antiferromagnetic", "kind_of_order_is_decided_in_this_method": false, "net_moment_μB_per_formula_unit": 0.0, "site_moments_μB": {"Mn": [2.49, -2.49]}, "list_of_orders": [{"order": "the ground state's order (spins opposed in half of the Mn–Mn pairs at 5.96 Å)", "energy_meV_per_magnetic_atom": -0.5}, {"order": "spins opposed in 2/3 of the Mn–Mn pairs at 5.96 Å", "energy_meV_per_magnetic_atom": -0.4}, {"order": "parallel spins", "energy_meV_per_magnetic_atom": 0}, {"order": "no moments", "energy_meV_per_magnetic_atom": 3902}]}, "structure": {"cell": {"a": 8.424}, "sites": [["Sr", "4a", 0, 0, 0], ["Mn", "4b", 0.5, 0.5, 0.5], ["F", "24e", 0.2854, 0, 0]], "relaxed_in": "r²SCAN+U (U = 1.7 eV on Mn)", "starting_structure": "a calculated one from the Alexandria database"}, "ground_state": {"method": "r²SCAN+U", "program": "dft", "energy_above_hull_meV_per_atom": 48}, "notes_on_the_results": {"notes": ["By their coarse meshes of k-points, the list's energies can be several meV off.", "The lowest orders that were compared lie within 1 meV per magnetic atom of each other, so in this method the crystal would order only below about 10 K, if at all, unless other pairs of spins couple more strongly.", "The crystal lies 48 meV per atom above another structure of this formula, one built by analogy with a form of SrCrF₆, in space group R-3m.", "The magnetic order is undecided, since the lowest states are too close to rank with confidence. One of them has a net moment of 3.0 μB per formula unit, and the values are for another. Spins are opposed in half of the Mn–Mn pairs at 5.96 Å and in all at 8.42 Å. The spins form alternating (111) layers, 4.9 Å apart.", "This is the lowest state found from four collinear starts. The list's distances and energies, per Mn, are from rougher runs with fewer k-points, on the structure relaxed from parallel spins. With the full k-points, and relaxed only where that promised a gain, this state lies 0.5 meV per Mn below parallel spins. Relaxing this order promised next to no gain, so its structure is the one to which the parallel start relaxed. The gap depends on the order: in r²SCAN+U and on the same k-points, another state, with a net moment of 3.0 μB per formula unit, has a gap that is 0.18 eV narrower. In the list, the state at +3902 is a metal."]}}